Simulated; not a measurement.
{"formula": "Li2SrSbH", "space_group": "Cmcm", "property": "refractive index and optical absorption", "method": {"name": "r²SCAN by independent particles, moved to HSE06's gap, without excitons, local fields, phonons or spin–orbit coupling", "program": "dft", "known_error": "In our tests on 54 crystals with direct gaps over 1.2 eV, it missed the refractive index measured below the gap by 3% on average, while Abbe numbers were about a quarter too high, and absorption near the edge was often only half the measured."}, "notes": ["If p, d or f levels of Sb form a band edge, spin–orbit coupling mixes them, which can brighten a weak or forbidden transition, though not one that parity forbids, and can shrink the spread between polarisations.", "The onsets share the error of HSE06's gap. In our tests on 150 semiconductors to which it gave 1 to 4 eV, HSE06 missed the measured gap by 0.3 eV on average, and was up to about 1 eV too narrow in ionic ones.", "Coordinates of k are in the reciprocal axes of the conventional cell.", "The remaining notes are on the crystal's structure and ground state.", "The gap in r²SCAN is typically 20 to 30% too narrow, by our tests.", "With spin–orbit coupling a gap in r²SCAN is usually too narrow, so it needn't be nearer the real one than the gap without."], "caution": "Some of these results are doubtful; see the notes after them.", "structure": {"cell": {"a": 4.578, "b": 11.621, "c": 7.536}, "sites": [["Li", "8f", 0, 0.1547, 0.0603], ["Sr", "4c", 0, 0.426, 0.25], ["Sb", "4c", 0, 0.7086, 0.25], ["H", "4a", 0, 0, 0]], "relaxed_in": "r²SCAN", "starting_structure": "a calculated one from the Alexandria database"}, "values": {"refractive_index_at_long_wavelengths": 2.68, "electronic_permittivity": 7.2, "refractive_index_at_589_nm": 3.17, "refractive_index_at_589_nm_by_polarisation": {"along a": 3.14, "along b": 3.02, "along c": 3.34}, "birefringence_at_long_wavelengths": 0.114, "birefringence_at_589_nm": 0.315, "abbe_number": null, "onset_of_direct_absorption_at_1_per_μm_eV": 1.98, "onset_above_band_gap_eV": 0.39, "onset_of_direct_absorption_at_10_per_μm_eV": 2.54, "direct_absorption_at_589_nm_per_μm": 1.8, "efficiency_of_an_ideal_solar_cell_0.5_μm_thick_by_direct_absorption_percent": 17.5}, "ground_state": {"method": "r²SCAN", "program": "dft", "energy_above_hull_meV_per_atom": 70, "magnetic_order": "none"}, "notes_on_the_results": {"notes": ["Every transition is moved up by 0.22 eV, which makes the least direct gap 1.75 eV, as in HSE06. The band gap in HSE06 is 1.60 eV, and without phonons nothing is absorbed between the two.", "The transition across r²SCAN's least direct gap, at the zone-boundary point k = (0, 1, 0), is weak: its Kane energy 2|p|²/m is 0.11 eV, as a mean over polarisations (0.00 along a, 0.00 along b and 0.33 along c). The first transition at that point whose mean Kane energy is 1 eV or more lies 0.20 eV higher.", "Some polarisation reaches 1 per μm at 1.94 eV, and at 2.64 eV all of them do, a spread of 0.69 eV. By axis, it is first reached at 1.94 eV along a, 2.64 eV along b and 2.20 eV along c.", "Up to 9 eV, the mean ε₂, smoothed by 0.1 eV, has a peak of 14 at 3.7 eV.", "Light of 589 nm lies above the direct gap, so the index there is the real part of a complex one, which we haven't tested and which can change fast with the wavelength. The mean index rises by 0.4870 from 656 to 486 nm, for an Abbe number of 4.5, which doesn't count, since the crystal absorbs at or near those wavelengths.", "Sunlight (AM1.5G) offers 25.6 mA/cm² above the band gap of 1.60 eV, of which a film 500 nm thick on a mirror, with no reflection at its front, absorbs 14.8 by direct transitions. With only the radiative loss of a perfect absorber with that gap, a film's efficiency would be 17.5%.", "Spin–orbit coupling, which is left out, narrows the least direct gap by 0.12 eV, and may move the onsets by as much."]}, "run_times": {"this_property": ["HSE06 single point with band energies (10 atoms, 108 k-points, bands at 4 k-points): 22 s on 16 vCPUs (Intel Xeon).", "r²SCAN single point with independent-particle optics (10 atoms, 80 k-points, 40-point k-mesh for the optics, 81 bands, k·p interpolation between the k-points): 60 s on 4 vCPUs (Intel Xeon).", "r²SCAN single point with independent-particle optics (10 atoms, 80 k-points, 1 k-point for the optics, 27 empty bands): 13 s on 4 vCPUs (Intel Xeon).", "Together these used 11 vCPU-minutes."]}}